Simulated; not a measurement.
{"formula": "W2Cu3Ga8", "space_group": "I-43d", "property": "Bader charges", "method": {"name": "r²SCAN, with Bader's analysis of the density", "program": "our DFT code", "known_error": "In our tests on over 100 crystals, our DFT code's and VASP's mean charges of an element differed by 0.01 e in the median, and by about 0.3 e at most, in perchlorates, where our DFT code's match a calculation with all the electrons."}, "notes": ["A Bader charge is not an oxidation state: in a salt it's usually smaller, and in an alloy it also counts how the atoms share the space.", "Our own script averages the atoms' charges, and gives any maximum of the density on a bond between two like atoms of a non-metal or metalloid to those atoms.", "Electrons between the atoms, as in an electride, count as an atom's unless the density has a maximum there.", "The values leave out spin–orbit coupling."], "values": {"mean_charges_e": {"W": 0.06, "Cu": -0.26, "Ga": 0.08}, "mean_basin_volumes_Å3": {"W": 17.2, "Cu": 13.9, "Ga": 16.9}}, "structure": {"cell": {"a": 11.917}, "sites": [["W", "16c", 0.0217, 0.0217, 0.0217], ["Cu", "24d", 0.0215, 0, 0.25], ["Ga", "16c", 0.146, 0.146, 0.146], ["Ga", "48e", 0.1088, 0.3777, 0.878]], "relaxed_in": "r²SCAN", "starting_structure": "a calculated one from the Materials Project"}, "ground_state": {"method": "r²SCAN", "program": "our DFT code", "energy_above_hull_meV_per_atom": 0, "magnetic_order": "none"}, "run_times": {"this_property": ["Our DFT code, r²SCAN single point with Bader charges (52 atoms, 5×5×5 k-mesh): 3.0 min on 16 vCPUs (Intel Xeon)."]}}